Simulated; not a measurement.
{"formula": "Gd2Cu2In", "space_group": "P4/mbm", "property": "Bader charges", "method": {"name": "r²SCAN, with Bader's analysis of the density", "program": "our DFT code", "known_error": "In our tests on over 100 crystals, our DFT code's and VASP's mean charges of an element differed by 0.01 e in the median, and by about 0.3 e at most, in perchlorates, where our DFT code's match a calculation with all the electrons."}, "notes": ["A Bader charge is not an oxidation state: in a salt it's usually smaller, and in an alloy it also counts how the atoms share the space.", "Our own script averages the atoms' charges, and gives any maximum of the density on a bond between two like atoms of a non-metal or metalloid to those atoms.", "Electrons between the atoms, as in an electride, count as an atom's unless the density has a maximum there.", "The remaining notes are on the crystal's structure and ground state.", "r²SCAN can choose the wrong magnetic order in a metal."], "structure": {"cell": {"a": 7.494, "c": 3.845}, "sites": [["Gd", "4g", 0.1738, 0.6738, 0], ["Cu", "4h", 0.3809, 0.8809, 0.5], ["In", "2b", 0, 0, 0.5]], "relaxed_in": "r²SCAN", "starting_structure": "a calculated one from the Open Quantum Materials Database"}, "values": {"mean_charges_e": {"Gd": 1.41, "Cu": -1.03, "In": -0.77}, "mean_basin_volumes_Å3": {"Gd": 18.9, "Cu": 20.6, "In": 29.1}}, "ground_state": {"method": "r²SCAN", "program": "our DFT code", "energy_above_hull_meV_per_atom": 0, "magnetic_order": "ferromagnetic"}, "run_times": {"this_property": ["Our DFT code, r²SCAN single point with Bader charges (10 atoms, 512 k-points, spin-polarised): 65 s on 16 vCPUs (AMD EPYC)."]}}